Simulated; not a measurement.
{"formula": "ScHf2Fe4Si4", "space_group": "C2/m", "property": "relaxed structure and formation energy", "method": {"name": "r²SCAN", "program": "dft", "known_error": "On magnetic metals in our tests, it missed measured formation enthalpies by 0.08 eV per atom and volumes by 2% on average. Its competing phases and elements may have used any of our builds. Put on one zero, their energies agreed within 0.13 meV per atom in nine of ten, but about one magnetic run in fifty ended in another state."}, "notes": ["A learned potential took the relaxation's first steps, and DFT finished it. No distortion of lower symmetry was looked for, except any that an order of spins or orbitals brings, so the crystal may be unstable against one.", "The values with spin–orbit coupling rest on a further run, with no atom moved and the spins started along c. All the others leave it out.", "The hull is built from a list of measured and predicted phases of these elements, in the same method. Most of those were relaxed by a learned potential and then loosely by DFT, which in a few left the potential's cell as it was.", "In our tests the cohesive energies of 22 transition metals missed by 0.4 eV per atom on average, and a compound carries its elements' errors in proportion.", "The states at the Fermi level are averaged over about 0.1 eV.", "A label such as Fe1 counts that element's sites, in the structure's order.", "Our list of phases has no other structure of this formula, so none was compared.", "r²SCAN puts the magnetic metals Cr, Fe and Co too low in energy beside many of their compounds, so one that has been made can seem unstable, most of all where that element is among its competing phases. In our tests, the formation energies of CoSb, Co₂P, Zr₂Co, HfCo₂, FeGe, FeSi and Cr₃Si lay about 0.1 to 0.2 eV per atom above measured ones, but those of Pt's alloys with Cr or Fe (CrPt₃, FePt, FePt₃ and Fe₃Pt) lay about as far below.", "r²SCAN can give a metal moments that are too large, or that the real one lacks, and can choose the wrong order."], "structure": {"cell": {"a": 14.115, "b": 3.892, "c": 6.541, "beta": 116.67}, "sites": [["Sc", "2a", 0, 0, 0], ["Hf", "4i", 0.1239, 0, 0.5993], ["Fe", "4i", 0.3131, 0, 0.0043], ["Fe", "4i", 0.3282, 0, 0.6403], ["Si", "4i", 0.2208, 0, 0.2407], ["Si", "4i", 0.495, 0, 0.3056]], "relaxed_in": "r²SCAN", "before_relaxation": {"source": "a calculated one from the Open Quantum Materials Database", "space_group": "Immm", "cell": {"a": 3.822, "b": 6.432, "c": 12.643}, "sites": [["Sc", "2a", 0, 0, 0], ["Hf", "4j", 0.5, 0, 0.3734], ["Fe", "8l", 0, 0.309, 0.3248], ["Si", "4h", 0, 0.1916, 0.5], ["Si", "4i", 0, 0, 0.2185]]}}, "values": {"formation_energy_eV_per_atom": -0.602, "energy_above_hull_meV_per_atom": 30, "cohesive_energy_eV_per_atom": 5.52, "band_gap_eV": 0.0, "states_at_fermi_level_per_eV_per_atom": 0.21, "unenhanced_sommerfeld_coefficient_mJ_per_K2_per_mol_of_atoms": 0.5, "density_g_per_cm3": 7.63, "volume_Å3_per_atom": 14.6, "magnetic_order": "antiferromagnetic", "kind_of_order_is_decided_in_this_method": true, "net_moment_μB_per_formula_unit": 0.0, "formation_energy_with_spin_orbit_eV_per_atom": -0.603, "band_gap_with_spin_orbit_eV": 0.0, "states_at_fermi_level_with_spin_orbit_per_eV_per_atom": 0.22, "dimensions_of_bonding": 3, "is_polar": false, "nearest_neighbours_Å": {"Fe–Si": 2.31, "Hf–Si": 2.76, "Sc–Si": 2.79}, "neighbours": {"Sc": "6 Si (2 at 2.79 and 4 at 2.81 Å), 8 Fe (4 at 3.18 and 4 at 3.29 Å) and 4 Hf (2 at 3.50 and 2 at 3.75 Å)", "Hf": "6 Si (2 at 2.76, 2 at 2.77 and 2 at 2.82 Å), 6 Fe (3 at 2.77, 1 at 2.79 and 2 at 3.04 Å), 1 Hf at 3.14 Å and 2 Sc at 3.50 and 3.75 Å [1 more Si at 3.20 Å]", "Fe1": "4 Si (3 at 2.43 and 1 at 2.44 Å), 3 Fe (1 at 2.48 and 2 at 2.62 Å), 3 Hf (1 at 2.79 and 2 at 3.04 Å) and 2 Sc at 3.29 Å", "Fe2": "4 Si (2 at 2.31 and 2 at 2.36 Å), 3 Fe (1 at 2.48 and 2 at 2.90 Å), 3 Hf at 2.77 Å and 2 Sc at 3.18 Å", "Si1": "6 Fe (2 at 2.31, 1 at 2.36 and 3 at 2.43 Å), 2 Hf at 2.76 Å and 1 Sc at 2.79 Å", "Si2": "2 Fe at 2.36 and 2.44 Å, 1 Si at 2.48 Å, 4 Hf (2 at 2.77 and 2 at 2.82 Å) and 2 Sc at 2.81 Å"}, "shortest_distances_of_other_pairs_Å": {"Sc–Sc": 3.89}, "lowest_mixture_of_other_formulas": [{"formula": "HfFeSi", "space_group": "Pnma", "share_of_atoms": 0.545, "formation_energy_eV_per_atom": -0.685, "structure_is_from": "our own calculations"}, {"formula": "ScFe2Si2", "space_group": "Pbcm", "share_of_atoms": 0.455, "formation_energy_eV_per_atom": -0.567, "structure_is_from": "the Materials Project"}], "energy_above_that_mixture_meV_per_atom": 30}, "notes_on_the_results": {"notes": ["The crystal's relaxation began in space group Immm with 11 atoms in the primitive cell, and didn't keep that symmetry.", "The formation energy is relative to hcp Sc (ferromagnetic in r²SCAN, unlike the real metal; the moments lower that metal by about 40 meV per Sc atom), hcp Hf, ferromagnetic bcc Fe and diamond Si.", "Against the structure on which the magnetic orders were first compared, the lowest one's relaxation shifts atoms by up to 0.16 Å."]}, "run_times": {"relaxation_and_ground_state": ["The learned potential PET-OMat, first guess at the structure, which DFT may not use (11 atoms): 7 s on 4 vCPUs (AMD EPYC).", "r²SCAN single point, 9 runs (11 atoms): from 12 s (288 k-points, light settings) to 40 s (288 k-points, spin-polarised, light settings) on 4 vCPUs (AMD EPYC), summing to 3.9 min.", "r²SCAN single point, 37 runs (spin-polarised): from 8 s (11 atoms, 300 k-points, light settings) to 2.9 min (22 atoms, 320 k-points) on 16 vCPUs, summing to 21 min.", "r²SCAN relaxation, 11 runs (spin-polarised): from 20 s (11 atoms, 240 k-points, 2 steps) to 2.4 min (22 atoms, 144 k-points, 14 steps) on 16 vCPUs, summing to 10 min.", "r²SCAN single point with band energies (22 atoms, 384 k-points, bands at 232 k-points, spin-polarised): 2.3 min on 16 vCPUs (AMD EPYC).", "r²SCAN single point with density of states (22 atoms, 80 k-points, 640-point k-mesh for the density of states, spin-polarised): 60 s on 16 vCPUs (AMD EPYC).", "r²SCAN+SOC single point with density of states (22 atoms, 80 k-points, 640-point k-mesh for the density of states): 3.5 min on 16 vCPUs (AMD EPYC).", "Together these used 10 vCPU-hours."]}}